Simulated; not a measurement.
{"formula": "YScCu", "space_group": "P-62m", "property": "relaxed structure and formation energy", "method": {"name": "r²SCAN", "program": "dft", "known_error": "On alloys and other crystals with few anions or none in our tests, it missed measured formation enthalpies by 0.05 eV per atom and volumes by 1.5% on average. Its competing phases and elements may have used any of our builds. Put on one zero, their energies agreed within 0.13 meV per atom in nine of ten, but about one magnetic run in fifty ended in another state."}, "notes": ["A learned potential took the relaxation's first steps, and DFT finished it. No distortion of lower symmetry was looked for, except any that an order of spins or orbitals brings, so the crystal may be unstable against one.", "The hull is built from a list of measured and predicted phases of these elements, in the same method. Most of those were relaxed by a learned potential and then loosely by DFT, which in a few left the potential's cell as it was.", "In our tests the cohesive energies of 22 transition metals missed by 0.4 eV per atom on average, and a compound carries its elements' errors in proportion.", "The states at the Fermi level are averaged over about 0.1 eV.", "A label such as Cu1 counts that element's sites, in the structure's order.", "The formation energy is relative to hcp Y (ferromagnetic in r²SCAN, unlike the real metal; the moments lower that metal by about 40 meV per Y atom), hcp Sc (ferromagnetic in r²SCAN, unlike the real metal; the moments lower that metal by about 40 meV per Sc atom) and fcc Cu."], "structure": {"cell": {"a": 6.986, "c": 4.751}, "sites": [["Y", "3f", 0.4016, 0, 0], ["Sc", "3g", 0.7346, 0, 0.5], ["Cu", "1a", 0, 0, 0], ["Cu", "2d", "1/3", "2/3", 0.5]], "relaxed_in": "r²SCAN", "before_relaxation": {"source": "a calculated one from the Alexandria database", "space_group": "P-62m", "cell": {"a": 7.035, "c": 4.728}, "sites": [["Y", "3f", 0.4038, 0, 0], ["Sc", "3g", 0.738, 0, 0.5], ["Cu", "1a", 0, 0, 0], ["Cu", "2d", "1/3", "2/3", 0.5]]}}, "values": {"formation_energy_eV_per_atom": -0.173, "energy_above_hull_meV_per_atom": 10, "cohesive_energy_eV_per_atom": 4.19, "band_gap_eV": 0.0, "states_at_fermi_level_per_eV_per_atom": 0.55, "unenhanced_sommerfeld_coefficient_mJ_per_K2_per_mol_of_atoms": 1.31, "density_g_per_cm3": 4.9, "volume_Å3_per_atom": 22.31, "magnetic_order": "none", "dimensions_of_bonding": 3, "is_polar": false, "nearest_neighbours_Å": {"Sc–Cu": 2.6, "Y–Cu": 2.81}, "neighbours": {"Y": "5 Cu (1 at 2.81 and 4 at 3.19 Å), 6 Sc (2 at 3.33 and 4 at 3.43 Å) and 4 Y at 3.69 Å", "Sc": "4 Cu (2 at 2.60 and 2 at 3.01 Å, the nearest two 102° apart), 2 Sc at 3.21 Å and 6 Y (2 at 3.33 and 4 at 3.43 Å) [distorted cuboctahedron]", "Cu1": "3 Y at 2.81 Å and 6 Sc at 3.01 Å", "Cu2": "3 Sc at 2.60 Å and 6 Y at 3.19 Å"}, "lowest_mixture_of_other_formulas": [{"formula": "Sc2Cu", "space_group": "Pnma", "share_of_atoms": 0.5, "formation_energy_eV_per_atom": -0.205, "structure_is_by_analogy": true}, {"formula": "YCu", "space_group": "Pnma", "share_of_atoms": 0.333, "formation_energy_eV_per_atom": -0.242, "structure_is_from": "the Materials Project"}, {"formula": "Y", "share_of_atoms": 0.167}], "energy_above_that_mixture_meV_per_atom": 10}, "notes_on_the_results": {"notes": ["Another structure of this formula, one built by analogy with a form of YCuGa, in space group Pnma, lies 10 meV per atom below the crystal. That structure has a formation energy of −0.183 eV per atom and 22.3 Å³ per atom, and is listed with 12 atoms in its primitive cell. On its own mesh of k-points, that structure's gap is zero in r²SCAN.", "The relaxed crystal is itself among the listed phases, one from Alexandria.", "No lower state came from starting with parallel or opposed spins."]}, "run_times": {"relaxation_and_ground_state": ["The learned potential PET-MAD, first guess at the structure, which DFT may not use (9 atoms): 10 s on 4 vCPUs (Intel Xeon).", "r²SCAN single point, 9 runs: from 8 s (9 atoms, 200 k-points, light settings) to 62 s (18 atoms, 100 k-points, spin-polarised, light settings) on 4 vCPUs, summing to 3.9 min.", "r²SCAN single point, 3 runs (18 atoms, 144 k-points, spin-polarised, light settings): 22 to 31 s each on 16 vCPUs (AMD EPYC), summing to 77 s.", "r²SCAN relaxation (9 atoms, 216 k-points, 5 steps): 19 s on 4 vCPUs (AMD EPYC).", "r²SCAN single point with band energies (9 atoms, 288 k-points, bands at 120 k-points): 12 s on 16 vCPUs (AMD EPYC).", "Together these used 41 vCPU-minutes."]}}